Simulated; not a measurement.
{"formula": "LiBaLaS3", "space_group": "Pnma", "property": "effective masses", "method": {"name": "r²SCAN+rVV10 without spin–orbit coupling or phonons, as the bare bands' conductivity masses, averaged over each edge's carriers at 300 K", "program": "The DFT code and BoltzTraP2 26.3.1", "known_error": "In our tests against HSE06 with spin–orbit coupling, r²SCAN's mean masses were 8% off for the electrons of 12 semiconductors and 13% off for the holes of nine, which were mostly too light."}, "notes": ["A carrier's mass is the harmonic mean over directions.", "The distance to the next band is the least at one k-point, among the states within 0.1 eV of the edge.", "The remaining notes are on the crystal's structure and ground state.", "The gap in r²SCAN+rVV10 is typically 20 to 30% too narrow, by our tests."], "caution": "The crystal's structure or ground state is in some doubt; see the notes after the results.", "values": {"electron_mass_mₑ": 0.79, "electron_masses_by_direction_mₑ": {"along b": 0.59, "along a": 0.83, "along c": 1.1}, "electron_density_of_states_mass_mₑ": 0.82, "effective_density_of_conduction_states_at_300_K_per_cm3": 1.9e+19, "conduction_bottom_at": "Γ", "distance_to_the_next_conduction_band_eV": 0.4, "hole_mass_mₑ": 1.4, "hole_masses_by_direction_mₑ": {"along a": 1.1, "along c": 1.3, "along b": 1.8}, "hole_density_of_states_mass_mₑ": 1.5, "effective_density_of_valence_states_at_300_K_per_cm3": 4.8e+19, "valence_top_at": "Γ", "distance_to_the_next_valence_band_eV": 0.0}, "structure": {"cell": {"a": 11.392, "b": 4.325, "c": 11.675}, "sites": [["Li", "4c", 0.2505, 0.25, 0.2098], ["Ba", "4c", 0.3181, 0.25, 0.495], ["La", "4c", -0.0089, 0.25, 0.6788], ["S", "4c", 0.0485, 0.25, 0.1525], ["S", "4c", 0.2287, 0.25, 0.7935], ["S", "4c", 0.3883, 0.25, 0.0561]], "relaxed_in": "r²SCAN+rVV10", "starting_structure": "a calculated one from the Open Quantum Materials Database"}, "ground_state": {"method": "r²SCAN+rVV10", "program": "dft", "energy_above_hull_meV_per_atom": 0, "magnetic_order": "none"}, "notes_on_the_results": {"notes": ["The remaining notes are on the crystal's structure and ground state.", "The crystal's relaxation moved far from the starting structure.", "Learned potentials relaxed some other structures of this formula and put them higher, and DFT didn't calculate them, so one may still be lower."]}, "run_times": {"this_property": ["r²SCAN+rVV10 single point with band energies, 6 runs (24 atoms, 20 k-points): from 18 s (bands at 24 k-points) to 96 s (bands at 320 k-points) on 16 vCPUs (Intel Xeon), summing to 6.1 min.", "BoltzTraP2, band interpolation and Boltzmann transport (24 atoms, 8 bands, 487 irreducible k-points): 7 s on 4 vCPUs (AMD EPYC).", "Together these used 98 vCPU-minutes."]}}